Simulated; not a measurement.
{"what": "The passage of one Pd atom through monolayer 1H-MoS₂ with a 21.8° tilt boundary of pentagons and heptagons, with Mo–Mo bonds.", "series": ["Metals through monolayer 1H-MoS₂ with a 21.8° tilt boundary of pentagons and heptagons, with Mo–Mo bonds (the metal changes)", "Pd through openings in monolayer 1H-MoS₂ (the opening changes)"], "method": "Plane-wave PAW DFT in our DFT code, with a smooth cutoff about 450 eV, Gaussian smearing of 0.01 eV, a dipole correction and a search for lower electronic states at each minimum and top. Structures, and every value that names no other method, are from r²SCAN+rVV10 on Γ alone, at its own lattice constant. The values of HSE06+rVV10, rev-vdW-DF2, RPBE are single points at those structures, and not their own minima or saddles. HSE06's rVV10 has our DFT code's own fitted damping. RPBE has no dispersion. Each value under energies includes the change that r²SCAN+rVV10 gave on a Γ-centred 3×3 k-mesh. The periodic cell is neutral, with one guest, and the sheet free-standing, with no substrate, metal film or field. Energies are static, with no zero-point or thermal terms, and with collinear spin and no spin–orbit coupling.", "search": "The learned potential PET-MAD-S 1.6 proposed the structures: it dropped the atom on up to ten spots of each face (or of one, where they're alike) and put it at 16 random places in the sheet, all within 2.6 Å of the defect's middle, and relaxed 8 ways through, of which 1 had its minima relaxed in DFT. The minima and tops given here were then relaxed in r²SCAN+rVV10, with every atom free and the cell fixed, the tops by a climbing elastic band. The atom was also dropped into the widest channel in r²SCAN+rVV10 itself. The path is the lowest over all those hops, which may be joined through copies by symmetry. Hops that looked far lower than the highest weren't climbed. No path was tried on which the atom stays behind in place of one of the sheet's, so a lower route may exist.", "lab_check": "The barriers are unchecked, as we found no measured one for a metal's passage through a known opening. Against related measurements, mostly on supported sheets or bulk crystals, r²SCAN+rVV10 missed two of our marks. Taking a top under the free atom's energy plus 0.3 eV as passable, it gave 4 of 5 reported outcomes (3 of them inferred with DFT's help), but not the only one that was blocked, Au at bilayer silica. For K on graphene it gave a binding 46% (0.46 eV) stronger, and a height just over 7% lower, than those on graphite, against marks of 25% and 7%. It met our marks on 6 bond lengths in graphene's holes (1.2% off on average; 4 are EXAFS fits of N-doped carbon powders) and on adatoms' sites and magnetism (5 of 6 right, but not Co's site).", "known_errors": "The search can miss a lower path or minimum. A second one, with other random starts and twice the effort, moved 5 of 58 random cases' barriers by over 0.1 eV: one down by 0.4 eV (53%), and four up by 8 to 14%. Another learned potential led DFT to a barrier over 0.1 eV lower in 2 of 27 (by 4 to 5%), and to such a deeper minimum in 1 of 28 (by 7% of its binding). Cells about twice as large moved 10 barriers by 0.05 eV on average (1.5% of their mean, but 45% of the smallest), and their binding energies by up to 7%, though the cases that depend most on the k-mesh weren't among them. In 4 cases VASP, on the same structures, differed by up to 0.02 eV in the barrier (at most 8%) and up to 0.13 eV in the binding energy (29% of that one).", "definitions": "A minimum counts if the guest has pulled none of the sheet's atoms from its place and lies within 3.4 Å of the defect's axis, or else only where no other was found. A landing is the lowest such one that an atom dropped from that side relaxed into, which can lie within the sheet, or at which the proposed paths stopped at over 2.1 Å from the middle on that side, if the way from there has the same top. A barrier is the path's top over that landing, so it leaves out the energy to get away again afterwards. The binding energy is the free atom's and the empty sheet's, less that of the deepest minimum that counts, which needn't lie on the path. A height is over the sheet's middle plane, as that lies about the atom. The solid metal is fcc Pd.", "empty_sheet": {"cell": "Mo40S80", "unstrained_lattice_constant_A": 3.172, "faces_are_alike": true, "widest_straight_channel_radius_to_the_nuclei_A": 2.07, "cell_moment_muB": {"r²SCAN+rVV10": 0.0, "HSE06+rVV10": 0.0, "rev-vdW-DF2": 0.0, "RPBE": 0.0}, "highest_filled_and_lowest_empty_level_from_the_upper_vacuum_eV": {"r²SCAN+rVV10": [-5.43, -5.31], "HSE06+rVV10": [-5.77, -5.17]}, "about": "The cell holds two opposed boundaries, 10.5 Å apart, and its sides were relaxed before the guest came. The second has the other element's like bonds, and the levels can be its."}, "free_atom_moment_muB": {"r²SCAN+rVV10": 0.0, "HSE06+rVV10": 0.0, "rev-vdW-DF2": 0.0, "RPBE": 0.0}, "energies": {"barrier_from_above_eV": {"r²SCAN+rVV10": 2.13, "HSE06+rVV10": 1.96, "rev-vdW-DF2": 2.09, "RPBE": 2.26}, "binding_energy_eV": {"r²SCAN+rVV10": 4.0, "HSE06+rVV10": 3.57, "rev-vdW-DF2": 3.65, "RPBE": 2.56}, "top_over_the_free_atom_eV": {"r²SCAN+rVV10": -1.87, "HSE06+rVV10": -1.61, "rev-vdW-DF2": -1.56, "RPBE": -0.3}, "deepest_minimum_over_the_solid_metal_eV": {"r²SCAN+rVV10": 0.43}, "top_over_the_solid_metal_eV": {"r²SCAN+rVV10": 2.57}, "deepest_minimum_over_an_adatom_on_the_perfect_sheet_eV": {"r²SCAN+rVV10": -1.35, "HSE06+rVV10": -1.41, "rev-vdW-DF2": -1.3, "RPBE": -1.04}, "top_over_an_adatom_on_the_perfect_sheet_eV": {"r²SCAN+rVV10": 0.78, "HSE06+rVV10": 0.55, "rev-vdW-DF2": 0.79, "RPBE": 1.22}}, "agreement": {"barrier_from_above": "The 4 functionals span 0.30 eV (14% of r²SCAN+rVV10's value), and agree on the sign.", "binding_energy": "The 4 functionals span 1.44 eV (36% of r²SCAN+rVV10's value), and agree on the sign.", "top_over_the_free_atom": "The 4 functionals span 1.57 eV (84% of r²SCAN+rVV10's value), and agree on the sign."}, "rates": {"about": "log₁₀ of the passages a second of an atom at the upper landing, by Arrhenius's law with an assumed, and not calculated, attempt frequency of 10¹³ per second. It leaves out getting away on the far side, and the atom's leaving by easier ways.", "at_100_C": {"r²SCAN+rVV10": -15.8, "HSE06+rVV10": -13.5, "rev-vdW-DF2": -15.2, "RPBE": -17.5, "spread_in_decades": 4.1}, "at_400_C": {"r²SCAN+rVV10": -2.9, "HSE06+rVV10": -1.7, "rev-vdW-DF2": -2.6, "RPBE": -3.9, "spread_in_decades": 2.2}}, "landing_from_above": {"height_A": 1.43, "nearest_neighbours_A": {"S": [2.3, 2.45, 2.45], "Mo": [2.62, 2.62, 2.78, 2.78]}, "guest_hirshfeld_moment_muB": 0.0, "guest_bader_charge_e": -0.1, "largest_move_of_a_sheet_atom_A": 0.29, "cell_moment_muB": {"r²SCAN+rVV10": 0.0, "HSE06+rVV10": 0.0, "rev-vdW-DF2": 0.0, "RPBE": 0.0}, "highest_filled_and_lowest_empty_level_from_the_upper_vacuum_eV": {"r²SCAN+rVV10": [-5.41, -5.25], "HSE06+rVV10": [-5.74, -5.12]}}, "top_of_the_path": {"height_A": -0.0, "nearest_neighbours_A": {"Mo": [2.44, 2.45, 2.57, 2.57], "S": [2.47, 2.47]}, "guest_hirshfeld_moment_muB": 0.0, "guest_bader_charge_e": -0.1, "largest_move_of_a_sheet_atom_A": 0.3, "cell_moment_muB": {"r²SCAN+rVV10": 0.0, "HSE06+rVV10": 0.0, "rev-vdW-DF2": 0.0, "RPBE": 0.0}, "highest_filled_and_lowest_empty_level_from_the_upper_vacuum_eV": {"r²SCAN+rVV10": [-5.4, -5.28], "HSE06+rVV10": [-5.82, -5.15]}, "energy_of_bending_the_sheet_alone_eV": 1.71}, "path": {"about": "From above to below, in r²SCAN+rVV10, without the finer mesh. Energies count from the landing from above, and the images' include the smearing's entropy.", "steps": [{"minimum_eV": 0.0, "height_A": 1.43, "nearest_neighbours_A": {"S": [2.3, 2.45, 2.45], "Mo": [2.62, 2.62, 2.78, 2.78]}}, {"hop": "climbed", "top_eV": 2.13, "images_height_A": [1.43, 0.96, -0.0, -0.68, -1.18, -1.43], "images_eV": [0.0, 0.32, 2.17, 0.73, 0.12, 0.0], "images_cell_moment_muB": [0, 0, 0, 0, 0, 0]}, {"minimum_eV": 0.0, "height_A": -1.43, "nearest_neighbours_A": {"S": [2.3, 2.45, 2.45], "Mo": [2.62, 2.62, 2.78, 2.78]}}], "crosses_this_far_from_the_axis_A": 0.1}, "structures": {"about": "Cartesian positions in Å, from r²SCAN+rVV10, of the guest and of 24 of the sheet's atoms about its way.", "cell": [[16.932, 0.0, 0.0], [0.0, 20.971, 0.0], [0.0, 0.0, 17.0]], "empty": ["Mo 1.95 1.17 0.00", "S 0.56 2.29 1.57", "S 0.56 2.29 -1.57", "S -2.35 -3.32 1.53", "S -2.35 -3.32 -1.53", "S -4.81 -1.44 -1.61", "Mo -1.20 -1.83 0.00", "S -4.81 1.44 -1.61", "Mo -1.20 1.83 0.00", "S -2.35 3.32 1.53", "S -2.35 3.32 -1.53", "Mo -3.78 0.00 0.00", "S -1.87 0.00 1.51", "S -1.87 0.00 -1.51", "Mo 1.17 4.10 0.00", "S 3.65 1.44 1.61", "S 3.65 1.44 -1.61", "Mo 1.17 -4.10 0.00", "Mo 1.95 -1.17 0.00", "S 0.56 -2.29 1.58", "S 0.56 -2.29 -1.57", "S 3.65 -1.44 1.61", "S 3.65 -1.44 -1.61", "Mo 4.69 0.00 0.00"], "landing_from_above": ["Pd 0.20 0.00 1.53", "Mo 2.01 1.21 0.09", "S 0.58 2.41 1.69", "S 0.55 2.30 -1.45", "S -2.41 -3.39 1.61", "S -2.35 -3.33 -1.49", "S -4.80 -1.45 -1.60", "Mo -1.25 -1.92 0.14", "S -4.80 1.45 -1.60", "Mo -1.25 1.92 0.14", "S -2.41 3.39 1.61", "S -2.35 3.33 -1.49", "Mo -3.82 0.00 0.03", "S -2.10 0.00 1.69", "S -1.83 0.00 -1.34", "Mo 1.18 4.14 0.03", "S 3.73 1.47 1.66", "S 3.65 1.44 -1.59", "Mo 1.18 -4.14 0.03", "Mo 2.01 -1.21 0.09", "S 0.58 -2.41 1.69", "S 0.55 -2.30 -1.45", "S 3.73 -1.47 1.66", "S 3.65 -1.44 -1.59", "Mo 4.71 0.00 0.02"], "top_of_the_path": ["Pd -0.07 0.00 0.00", "Mo 2.21 1.18 0.00", "S 0.54 2.28 1.52", "S 0.55 2.28 -1.52", "S -2.45 -3.44 1.59", "S -2.45 -3.44 -1.59", "S -4.87 -1.46 -1.61", "Mo -1.41 -2.05 0.00", "S -4.86 1.46 -1.61", "Mo -1.41 2.05 0.00", "S -2.45 3.44 1.59", "S -2.45 3.44 -1.59", "Mo -3.88 0.00 0.00", "S -2.02 0.00 1.52", "S -2.02 0.00 -1.52", "Mo 1.19 4.10 0.00", "S 3.79 1.45 1.65", "S 3.79 1.45 -1.65", "Mo 1.19 -4.10 0.00", "Mo 2.21 -1.18 0.00", "S 0.55 -2.28 1.52", "S 0.54 -2.28 -1.52", "S 3.79 -1.45 1.65", "S 3.79 -1.45 -1.65", "Mo 4.82 0.00 0.00"]}, "run_times": ["relaxation with r²SCAN+rVV10 in our DFT code (3 atoms): 6 s on 8 vCPUs (AMD EPYC).", "starting structures, relaxed by the learned potential PET-MAD-S 1.6 (120 atoms): 82 s on 4 vCPUs (AMD EPYC).", "relaxation with r²SCAN+rVV10 in our DFT code (120 atoms): 46 s on 16 vCPUs (AMD EPYC).", "r²SCAN+rVV10 relaxations in our DFT code, with searches for lower electronic states, 8 runs (120 to 121 atoms): 256 to 1,252 s each on 16 vCPUs (AMD EPYC, Intel Xeon).", "a search for resting places and paths, by the learned potential PET-MAD-S 1.6 (121 atoms): 1,352 s on 8 vCPUs (AMD EPYC).", "r²SCAN+rVV10 climbing elastic band in our DFT code, with a search for lower electronic states at its top (121 atoms): 1,547 s on 16 vCPUs (AMD EPYC).", "single points in our DFT code, with searches for lower electronic states, by r²SCAN+rVV10, rev-vdW-DF2, RPBE, 4 runs (1 to 121 atoms): 143 to 2,740 s each on 16 vCPUs (AMD EPYC).", "HSE06+rVV10 single point in our DFT code, started from r²SCAN+rVV10's, with searches for lower electronic states, 4 runs (1 to 121 atoms): 25 to 162 s each on one H200.", "single points in our DFT code, with searches for lower electronic states, by r²SCAN+rVV10 (120 atoms): 1,535 s on 16 vCPUs (Intel Xeon).", "r²SCAN+rVV10 relaxation of the solid metal in our DFT code (1 atoms): 8 s on 8 vCPUs (AMD EPYC)."]}